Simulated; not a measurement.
{"formula": "RbLaPuCl6", "space_group": "P-31c", "property": "Bader charges", "method": {"name": "r²SCAN+U (U = 1 eV on Pu), with Bader's analysis of the density", "program": "our DFT code", "known_error": "In our tests on over 100 crystals, our DFT code's and VASP's mean charges of an element differed by 0.01 e in the median, and by about 0.3 e at most, in perchlorates, where our DFT code's match a calculation with all the electrons."}, "notes": ["A Bader charge is not an oxidation state: in a salt it's usually smaller, and in an alloy it also counts how the atoms share the space.", "Our own script averages the atoms' charges, and gives any maximum of the density on a bond between two like atoms of a non-metal or metalloid to those atoms.", "The values leave out spin–orbit coupling.", "The remaining notes are on the crystal's structure and ground state.", "The ground state's two gaps alone don't show whether spin–orbit coupling has inverted the bands.", "With spin–orbit coupling a gap in r²SCAN+U is usually too narrow, unless the bands are inverted, so it needn't be nearer the real one than the gap without.", "r²SCAN+U can choose the wrong magnetic order, or give one to a crystal that really has none."], "caution": "The crystal's structure or ground state is in some doubt; see the notes after the results.", "values": {"mean_charges_e": {"Rb": 0.89, "La": 2.09, "Pu": 1.64, "Cl": -0.77}, "mean_basin_volumes_Å3": {"Rb": 30.0, "La": 21.4, "Pu": 24.2, "Cl": 38.0}}, "structure": {"cell": {"a": 7.487, "c": 13.605}, "sites": [["Rb", "2b", 0, 0, 0], ["La", "2c", "1/3", "2/3", 0.25], ["Pu", "2d", "2/3", "1/3", 0.25], ["Cl", "12i", 0.0055, 0.3705, 0.136]], "relaxed_in": "r²SCAN+U (U = 1 eV on Pu)", "starting_structure": "a calculated one from the Alexandria database"}, "ground_state": {"method": "r²SCAN+U", "program": "our DFT code", "energy_above_hull_meV_per_atom": 49, "magnetic_order": "ferromagnetic", "kind_of_order_is_decided_in_this_method": false}, "notes_on_the_results": {"notes": ["The basins leave out 8% of the cell, where the density is under 0.001 electrons per bohr³.", "The remaining notes are on the crystal's structure and ground state.", "The lowest calculated mixture of competing phases rests on the fitted energy of Pu, with which that metal's compounds can be off by 1 eV for each of its atoms. Alloys and other metal-rich compounds of Pu are left out in r²SCAN+U, and one of them might lower the mixture.", "The ground state's moments on plutonium are the spins alone, without the orbital moments that spin–orbit coupling brings. The real moments on plutonium, and their order, may be quite different, or they may vanish.", "The magnetic order is undecided, since the lowest states are too close to rank with confidence. The spins lie 7.5 Å or more apart and hardly couple, so they would be paramagnetic at all but the lowest temperatures."]}, "run_times": {"this_property": ["Our DFT code, r²SCAN+U single point with Bader charges (18 atoms, 75 k-points, spin-polarised): 34 s on 16 vCPUs (Intel Xeon)."]}}